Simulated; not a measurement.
{"formula": "BiNbO4", "space_group": "C2/c", "property": "relaxed structure and formation energy", "method": {"name": "r²SCAN", "program": "dft", "known_error": "On oxides and halides in our tests, it missed measured formation enthalpies by 0.07 eV per atom and volumes by 1% on average. Its competing phases and elements may have used any of our builds. Put on one zero, their energies agreed within 0.13 meV per atom in nine of ten, but about one magnetic run in fifty ended in another state."}, "notes": ["A learned potential took the relaxation's first steps, and DFT finished it. No distortion of lower symmetry was looked for, except any that an order of spins or orbitals brings, so the crystal may be unstable against one.", "The values with spin–orbit coupling rest on a further run, with no atom moved. All the others leave it out. In our tests on four compounds of Pb, formation energies lay 0.12 eV per atom below measured enthalpies on average without the coupling, and 0.03 below with it.", "The hull is built from a list of measured and predicted phases of these elements, in the same method. Most of those were relaxed by a learned potential and then loosely by DFT, which in a few left the potential's cell as it was.", "In our tests the cohesive energies of 22 transition metals missed by 0.4 eV per atom on average, and a compound carries its elements' errors in proportion.", "Without spin–orbit coupling, which lowers free atoms of Tl, Pb, Bi and Po, the cohesive energy is too high.", "A label such as O1 counts that element's sites, in the structure's order.", "The formation energy is relative to rhombohedral Bi, bcc Nb and O₂ molecules.", "With spin–orbit coupling a gap in r²SCAN is usually too narrow, so it needn't be nearer the real one than the gap without."], "structure": {"cell": {"a": 5.886, "b": 12.824, "c": 5.3, "beta": 111.46}, "sites": [["Bi", "4e", 0, 0.1684, 0.25], ["Nb", "4e", 0, 0.4293, 0.25], ["O", "8f", 0.1922, 0.4546, 0.6443], ["O", "8f", 0.2369, 0.3234, 0.2764]], "relaxed_in": "r²SCAN", "before_relaxation": {"source": "a calculated one from the Alexandria database", "space_group": "C2/c", "cell": {"a": 6.039, "b": 12.839, "c": 5.573, "beta": 113.61}, "sites": [["Bi", "4e", 0, 0.1702, 0.25], ["Nb", "4e", 0, 0.4331, 0.25], ["O", "8f", 0.1911, 0.4539, 0.6456], ["O", "8f", 0.2381, 0.3244, 0.2902]]}}, "values": {"formation_energy_eV_per_atom": -2.166, "energy_above_hull_meV_per_atom": 138, "cohesive_energy_eV_per_atom": 5.51, "band_gap_eV": 2.77, "gap_is_direct": false, "least_direct_gap_eV": 2.94, "density_g_per_cm3": 6.53, "volume_Å3_per_atom": 15.51, "magnetic_order": "none", "formation_energy_with_spin_orbit_eV_per_atom": -2.078, "band_gap_with_spin_orbit_eV": 2.37, "least_direct_gap_with_spin_orbit_eV": 2.51, "dimensions_of_bonding": 3, "is_polar": false, "nearest_neighbours_Å": {"Nb–O": 1.91, "Bi–O": 2.31}, "neighbours": {"Bi": "6 O (2 at 2.31, 2 at 2.40 and 2 at 2.42 Å)", "Nb": "6 O (2 at 1.91, 2 at 2.01 and 2 at 2.07 Å) [NbO₆ octahedron, angles 76 to 108°]", "O1": "2 Nb at 2.01 and 2.07 Å (104° apart) and 1 Bi at 2.31 Å", "O2": "1 Nb at 1.91 Å and 2 Bi at 2.40 and 2.42 Å"}, "shortest_distances_of_other_pairs_Å": {"Nb–Nb": 3.21, "Bi–Nb": 3.35, "Bi–Bi": 3.79}, "lowest_mixture_of_other_formulas": [{"formula": "Bi4Nb2O11", "space_group": "P-1", "share_of_atoms": 0.708, "formation_energy_eV_per_atom": -2.01, "structure_is_by_analogy": true}, {"formula": "Nb2O5", "space_group": "C2/c", "share_of_atoms": 0.292, "formation_energy_eV_per_atom": -2.889, "structure_is_from": "the Materials Project"}], "energy_above_that_mixture_meV_per_atom": 100}, "measured": ["Measured on BiNbO4 (phase not stated): band gap 2.6 eV.", "Measured on BiNbO4 (P-1): band gap 3.36 eV (powder, diffuse reflectance).", "Measured on BiNbO4 (phase not stated): density 7.297 g/cm³ (from XRD lattice parameters).", "Measured on NbBiO4 (P-1): optical gap 3.36 eV (at an unstated temperature, by diffuse reflectance, on a polycrystal).", "Measured on NbBiO4 (Pnna): optical gap 3.08 eV (at an unstated temperature, by diffuse reflectance, on a polycrystal).", "Measured on NbBiO4 (P-1): volume 13.55 Å³/atom (diffraction)."], "notes_on_the_results": {"notes": ["Through its 6 O, Bi shares edges with 2 Bi and 3 Nb, and corners with 2 Nb. Through its 6 O, Nb shares edges with 3 Bi and 2 Nb, and corners with 2 Bi.", "The crystal lies 138 meV per atom above another structure of this formula, a measured one (COD 1532718) in space group Pnna. That structure has a formation energy of −2.304 eV per atom and 14.0 Å³ per atom, and is listed with 24 atoms in its primitive cell. On its own mesh of k-points, that structure's gap is 3.5 eV in r²SCAN.", "No moments survive from a start with parallel spins.", "The band gap is indirect, from a point near k = (0.47, 0, 0.19) to a point near k = (0.39, 1, −0.39). The least direct gap lies at a point near k = (0.3, 1, −0.41). Here k is in the reciprocal axes of the conventional cell.", "Without spin–orbit coupling, a wide gap in r²SCAN of an oxide of Bi is typically within about 10% of the measured edge of absorption."]}, "run_times": {"relaxation_and_ground_state": ["The learned potential PET-MAD, first guess at the structure, which DFT may not use (12 atoms): 17 s on 4 vCPUs (AMD EPYC).", "r²SCAN single point, 3 runs (12 atoms): from 6 s (40 k-points) to 14 s (240 k-points) on 4 vCPUs (AMD EPYC), summing to 29 s.", "r²SCAN relaxation (12 atoms, 48 k-points, 9 steps): 12 s on 4 vCPUs (AMD EPYC).", "r²SCAN single point with band energies (12 atoms, 48 k-points, bands at 129 k-points): 9 s on 16 vCPUs (AMD EPYC).", "r²SCAN single point with band energies, 2 runs (12 atoms, 48 k-points): 8 s (bands at 26 k-points) and 12 s (bands at 59 k-points) on 4 vCPUs (AMD EPYC).", "r²SCAN+SOC single point with band energies, 2 runs (12 atoms, 40 k-points): 10 s (bands at 14 k-points) and 17 s (with a search for the band edges over many further k-points) on 16 vCPUs (AMD EPYC).", "Together these used 15 vCPU-minutes."]}}